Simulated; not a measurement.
{"material": "amorphous SiO₂/largely crystalline HfO₂ with an oxide layer of 75% Ga and 25% La", "family": "dipole layers between amorphous silica and largely crystalline hafnia", "design": {"dopant": "Ga", "codopant": "La", "share": 25}, "added_cations_1e14_per_cm2": {"Ga": 5.44, "La": 1.81}, "method": "Learned potentials made this structure. NEP89 quenched the two films, and PET-MAD relaxed them, and then, with every mass set to 25 u, melted the middle of the stack at 5000 K, held it at 3200 K for 4.5 ps, cooled it to 1400 K in 9 ps and then to 100 K, and relaxed it. r²SCAN at 500 eV (PAW, Γ point, dipole correction) then relaxed it for up to 12 steps, towards 0.12 eV/Å. Atoms tagged 0 stayed where the potentials put them, and those tagged 2 moved as one body. The undoped stacks' and crystalline oxides' values were calculated beforehand in the DFT code, with the same PAW files. A threshold shift is the vacuum step of a blank, which is the same stack with a layer of HfO₂, less this stack's.", "check_against_measurements": "This method missed its check: for six elements, differences between mean shifts were 0.32 V off, where 0.25 was allowed and predicting no change gives 0.44. That supports a large change's direction, and not its size. The other quantities are unchecked. No measured shift was compared for Ga.", "limits": "There is no silicon channel, gate metal or fixed charge, and the layer was put at the interface by hand. The potentials have no explicit long-range electrostatics. PET-MAD's energies favour large dipoles more than r²SCAN's do, so it probably exaggerates differences between layers. The slab's free faces can set its gap. The melt's height is fixed by an assumed volume for each oxide, which the added thickness mostly repeats.", "note": "This is one small glass. Its step scatters from glass to glass by 0.6 to 1.2 V, depending on the layer, so only the mean of many is a prediction. A state's shares are as the DFT code divides it among the atoms, and another division would give other shares.", "zero_of_the_shifts": "The blank only adds HfO₂ to HfO₂, which should shift nothing, yet its vacuum step lies 0.26 ± 0.05 V from that of the stack with no layer, for an unknown cause. So the zero of these shifts is unsure by about that much, and those from the blank were mostly more negative than the measured ones. This layer's mean shift is negative from the blank and positive from the stack with no layer, so the calculation doesn't show which way it moves a threshold.", "threshold_shift_of_all_cells_V": {"mean": -0.151, "standard_error": 0.07, "cells": 128, "mean_from_the_stack_with_no_layer": 0.114}, "r2SCAN": {"vacuum_step_hafnia_less_silica_eV": -2.16, "slab_gap_eV": 3.906, "highest_filled_state_shares": {"Si": 0.03, "O": 0.95, "Hf": 0.0, "La": 0.02, "Ga": 0.0}, "lowest_empty_state_shares": {"Si": 0.0, "O": 0.4, "Hf": 0.6, "La": 0.0, "Ga": 0.0}, "threshold_shift_V": 0.248, "largest_force_left_eV_per_angstrom": 0.241, "dopants": {"Ga": {"effective_coordination_number": 4.13, "oxygen_bond_angstrom": 1.871, "share_of_its_oxygens_on_Si": 0.33, "share_of_its_oxygens_on_Hf": 0.56}, "La": {"effective_coordination_number": 4.62, "oxygen_bond_angstrom": 2.368, "share_of_its_oxygens_on_Si": 0.89, "share_of_its_oxygens_on_Hf": 0.22}}, "Si_O_Si_bridges": 42, "oxygens_on_one_Si": 12, "O_O_bonds": 0}, "structure_from_the_learned_potentials": {"cell_angstrom": [10.5, 10.5, 29.0], "elements": "Si Si O O O O Si Si O Si Si Si O O Si O O O O O Si Si Si O Si Si O O Si Si O Si O O O O O Si Si O O O O O O O O O O O Si O Si O O O Si O O O Si O O O O O O O O Si Si O O O O O O O O Hf Hf O Hf Hf O O Hf O O Hf Hf O O O Hf O O O O O O O Hf O O Hf Hf Hf Hf O O Hf Hf O O O Hf Hf O O O O O O Hf O O Hf Hf O O O O Hf O O Hf O O O Hf O Hf O O O O O La O Ga O Ga O Ga Ga La O O O Ga O O Ga", "tags": "01010001011101111101010101100000111011110001101110110101101000011001101012222211222222211221121212121111111222211221222111212212121221111122111111111111111111111111", "positions_angstrom": [[0.085, 1.847, 6.454], [0.972, 8.073, 9.412], [5.733, 1.923, 9.117], [3.907, 2.607, 12.84], [9.48, 2.924, 5.823], [9.494, 8.159, 6.394], [8.336, 3.964, 6.45], [1.465, 8.67, 12.14], [6.788, 7.422, 6.165], [3.126, 3.299, 11.626], [6.83, 1.384, 10.207], [3.754, 9.86, 13.32], [6.843, 3.628, 5.876], [2.34, 7.343, 11.784], [5.572, 9.058, 11.005], [3.176, 4.916, 11.884], [6.552, 10.27, 10.44], [0.197, 8.097, 12.962], [8.656, 5.58, 6.346], [8.763, 8.013, 11.093], [0.212, 9.227, 6.746], [0.214, 3.678, 11.474], [4.4, 2.756, 8.722], [9.6, 2.955, 12.402], [8.275, 7.118, 6.826], [8.777, 6.875, 9.89], [6.198, 7.995, 12.052], [4.267, 8.167, 5.383], [3.259, 9.254, 6.133], [3.869, 7.798, 8.502], [1.657, 8.867, 6.022], [5.261, 3.991, 6.136], [10.312, 3.078, 14.985], [8.029, 5.602, 10.518], [8.205, 4.227, 14.099], [4.216, 2.88, 5.511], [4.493, 9.93, 11.9], [8.415, 10.36, 14.644], [8.683, 5.666, 14.804], [3.773, 3.206, 10.136], [1.594, 2.156, 5.905], [10.28, 0.24, 6.258], [2.362, 7.375, 8.929], [4.816, 8.217, 9.786], [1.04, 9.113, 10.667], [8.092, 7.309, 8.446], [8.353, 1.594, 9.587], [1.582, 2.815, 11.545], [6.705, 2.388, 11.475], [3.715, 9.208, 7.704], [9.171, 2.856, 13.953], [8.529, 9.38, 13.346], [5.203, 6.975, 6.062], [8.538, 6.719, 13.498], [8.313, 3.641, 8.031], [1.595, 9.148, 15.698], [9.125, 8.049, 12.652], [0.012, 2.103, 8.056], [10.401, 6.853, 9.562], [4.516, 6.73, 7.502], [3.172, 1.799, 6.182], [5.078, 5.465, 5.437], [3.427, 1.845, 7.793], [0.578, 5.189, 12.002], [10.077, 3.668, 10.009], [3.462, 0.288, 5.626], [4.916, 3.97, 7.749], [3.997, 8.442, 14.099], [6.868, 10.016, 15.034], [9.313, 2.744, 8.924], [1.998, 5.904, 12.434], [0.502, 9.185, 8.364], [8.424, 1.441, 14.222], [4.26, 4.264, 21.804], [1.783, 2.509, 23.562], [4.592, 6.014, 23.616], [9.842, 2.506, 23.616], [1.783, 6.011, 23.562], [4.583, 9.253, 16.618], [3.926, 6.059, 18.092], [3.149, 9.51, 22.089], [7.032, 9.512, 23.56], [5.737, 7.76, 23.19], [0.486, 4.256, 23.191], [4.26, 0.762, 21.805], [1.732, 7.761, 21.603], [0.485, 7.757, 23.19], [2.142, 6.129, 14.01], [5.462, 4.643, 18.315], [0.488, 0.757, 23.192], [8.4, 9.51, 22.089], [2.919, 3.91, 15.177], [0.247, 5.867, 19.203], [9.512, 0.758, 21.804], [5.621, 0.418, 16.279], [6.982, 7.757, 21.603], [8.159, 9.616, 19.859], [1.783, 9.509, 23.562], [2.822, 5.979, 19.895], [7.034, 6.012, 23.563], [2.941, 2.474, 19.821], [4.959, 0.753, 18.273], [7.094, 4.167, 19.45], [5.351, 5.498, 13.774], [8.216, 2.36, 19.793], [6.914, 7.928, 19.547], [9.211, 6.214, 17.529], [3.148, 6.013, 22.089], [5.735, 0.76, 23.191], [4.591, 9.51, 23.616], [7.03, 2.509, 23.561], [1.22, 7.717, 19.393], [9.243, 9.584, 17.913], [9.843, 6.008, 23.614], [1.732, 4.26, 21.606], [5.18, 7.461, 18.725], [8.399, 2.507, 22.09], [8.399, 6.008, 22.088], [4.589, 2.513, 23.617], [2.719, 9.497, 20.073], [4.829, 2.29, 16.246], [7.959, 7.896, 17.846], [9.51, 4.256, 21.805], [7.382, 0.362, 17.611], [3.149, 2.512, 22.089], [6.982, 0.759, 21.605], [10.379, 0.942, 17.83], [5.734, 4.261, 23.192], [6.699, 0.757, 19.499], [6.979, 4.261, 21.606], [5.622, 9.553, 19.926], [1.732, 0.762, 21.604], [9.51, 7.759, 21.802], [4.062, 9.377, 18.622], [8.527, 4.207, 18.017], [0.596, 3.666, 17.59], [4.328, 2.78, 18.272], [3.921, 6.559, 16.099], [4.261, 7.762, 21.802], [9.842, 9.507, 23.616], [1.343, 0.745, 19.543], [10.416, 7.87, 17.747], [1.522, 4.232, 19.417], [2.692, 7.816, 18.02], [5.749, 2.597, 19.69], [9.385, 9.963, 15.865], [7.825, 6.062, 19.878], [1.972, 1.695, 15.565], [6.196, 7.625, 14.327], [2.486, 0.33, 17.947], [1.285, 3.426, 15.917], [0.232, 9.538, 19.523], [9.658, 2.682, 18.4], [7.625, 6.204, 15.903], [3.58, 2.217, 14.65], [3.728, 5.432, 14.579], [6.643, 4.543, 11.936], [0.366, 2.568, 19.861], [4.253, 0.458, 14.442], [10.015, 5.717, 15.723], [3.114, 8.245, 15.783], [2.96, 4.268, 17.923], [2.165, 9.879, 12.949], [1.362, 0.246, 16.433]]}, "structure_after_r2SCAN": {"cell_angstrom": [10.5, 10.5, 29.0], "elements": "Si Si O O O O Si Si O Si Si Si O O Si O O O O O Si Si Si O Si Si O O Si Si O Si O O O O O Si Si O O O O O O O O O O O Si O Si O O O Si O O O Si O O O O O O O O Si Si O O O O O O O O Hf Hf O Hf Hf O O Hf O O Hf Hf O O O Hf O O O O O O O Hf O O Hf Hf Hf Hf O O Hf Hf O O O Hf Hf O O O O O O Hf O O Hf Hf O O O O Hf O O Hf O O O Hf O Hf O O O O O La O Ga O Ga O Ga Ga La O O O Ga O O Ga", "tags": "01010001011101111101010101100000111011110001101110110101101000011001101012222211222222211221121212121111111222211221222111212212121221111122111111111111111111111111", "positions_angstrom": [[0.085, 1.847, 6.454], [0.952, 8.044, 9.384], [5.733, 1.923, 9.117], [3.822, 2.41, 12.736], [9.48, 2.924, 5.823], [9.494, 8.159, 6.394], [8.336, 3.964, 6.45], [1.359, 8.567, 12.105], [6.788, 7.422, 6.165], [3.06, 3.207, 11.586], [6.835, 1.368, 10.197], [3.678, 9.721, 13.143], [6.843, 3.628, 5.876], [2.23, 7.225, 11.765], [5.57, 9.046, 10.966], [3.07, 4.79, 12.033], [6.547, 10.258, 10.416], [0.105, 7.948, 12.902], [8.656, 5.58, 6.346], [8.693, 8.004, 11.057], [0.212, 9.227, 6.746], [0.154, 3.59, 11.454], [4.4, 2.756, 8.722], [9.552, 2.763, 12.295], [8.275, 7.118, 6.826], [8.762, 6.853, 9.876], [6.188, 8.074, 12.102], [4.267, 8.167, 5.383], [3.259, 9.254, 6.133], [3.869, 7.798, 8.502], [1.657, 8.867, 6.022], [5.261, 3.991, 6.136], [10.241, 3.075, 14.798], [8.018, 5.577, 10.492], [8.132, 4.184, 13.902], [4.216, 2.88, 5.511], [4.36, 9.882, 11.712], [8.385, 10.356, 14.609], [8.551, 5.579, 14.698], [3.788, 3.272, 10.131], [1.594, 2.156, 5.905], [10.28, 0.24, 6.258], [2.362, 7.375, 8.929], [4.866, 8.139, 9.766], [0.991, 9.066, 10.649], [8.092, 7.309, 8.446], [8.356, 1.593, 9.587], [1.529, 2.739, 11.428], [6.69, 2.342, 11.481], [3.715, 9.208, 7.704], [9.064, 2.794, 13.825], [8.607, 9.443, 13.291], [5.203, 6.975, 6.062], [8.402, 6.744, 13.5], [8.313, 3.641, 8.031], [1.358, 8.683, 15.378], [9.022, 8.032, 12.622], [0.012, 2.103, 8.056], [10.389, 6.823, 9.56], [4.516, 6.73, 7.502], [3.172, 1.799, 6.182], [5.078, 5.465, 5.437], [3.427, 1.845, 7.793], [0.491, 5.058, 12.122], [10.06, 3.708, 9.982], [3.462, 0.288, 5.626], [4.916, 3.97, 7.749], [3.915, 8.263, 13.83], [6.903, 9.858, 15.077], [9.313, 2.744, 8.924], [1.89, 5.827, 12.489], [0.502, 9.185, 8.364], [8.271, 1.432, 14.216], [3.836, 4.073, 21.649], [1.359, 2.318, 23.406], [4.168, 5.822, 23.46], [9.418, 2.315, 23.461], [1.36, 5.82, 23.407], [4.372, 9.021, 16.39], [3.551, 5.854, 17.923], [2.726, 9.319, 21.933], [6.608, 9.321, 23.405], [5.313, 7.568, 23.035], [0.062, 4.065, 23.036], [3.836, 0.57, 21.649], [1.308, 7.57, 21.448], [0.061, 7.566, 23.035], [2.154, 6.133, 14.062], [5.075, 4.451, 18.165], [0.064, 0.566, 23.036], [7.976, 9.318, 21.933], [2.682, 3.667, 14.952], [-0.105, 5.67, 19.009], [9.088, 0.567, 21.648], [5.392, 0.198, 16.147], [6.558, 7.566, 21.448], [7.724, 9.419, 19.762], [1.359, 9.318, 23.406], [2.451, 5.747, 19.751], [6.61, 5.821, 23.408], [2.531, 2.252, 19.593], [4.488, 0.555, 18.07], [6.687, 3.995, 19.313], [5.293, 5.348, 13.685], [7.765, 2.222, 19.737], [6.488, 7.738, 19.39], [8.885, 6.072, 17.437], [2.725, 5.822, 21.934], [5.311, 0.569, 23.036], [4.168, 9.319, 23.46], [6.606, 2.318, 23.405], [0.875, 7.53, 19.244], [8.888, 9.439, 17.955], [9.419, 5.816, 23.458], [1.308, 4.069, 21.45], [4.773, 7.25, 18.577], [7.975, 2.316, 21.934], [7.976, 5.817, 21.933], [4.166, 2.322, 23.461], [2.348, 9.3, 19.88], [4.598, 2.111, 16.099], [7.585, 7.74, 17.717], [9.086, 4.065, 21.649], [7.016, 0.182, 17.556], [2.726, 2.321, 21.933], [6.558, 0.568, 21.449], [9.706, 0.786, 18.117], [5.311, 4.07, 23.037], [6.226, 0.559, 19.375], [6.556, 4.07, 21.45], [5.177, 9.353, 19.705], [1.308, 0.571, 21.448], [9.087, 7.568, 21.646], [3.623, 9.145, 18.336], [8.183, 4.053, 17.938], [0.285, 3.258, 17.506], [3.963, 2.595, 18.068], [3.854, 6.313, 15.948], [3.837, 7.571, 21.647], [9.418, 9.316, 23.46], [0.885, 0.567, 19.372], [10.054, 7.757, 17.639], [1.157, 4.01, 19.263], [2.307, 7.547, 17.829], [5.327, 2.405, 19.518], [9.49, 10.085, 15.809], [7.414, 5.884, 19.74], [1.778, 1.379, 15.388], [6.059, 7.51, 14.366], [1.836, -0.051, 17.685], [1.134, 3.109, 15.884], [-0.175, 9.3, 19.521], [9.234, 2.542, 18.417], [7.416, 5.994, 15.781], [3.397, 1.978, 14.508], [3.696, 5.096, 14.468], [6.49, 4.516, 11.762], [-0.027, 2.459, 19.863], [4.202, 0.272, 14.284], [9.823, 5.626, 15.69], [2.804, 7.726, 15.26], [2.573, 4.065, 17.671], [2.069, 9.788, 12.899], [1.021, -0.196, 15.976]]}, "run_times": ["melt and quench of 2 cells with the learned potential PET-MAD, 64 runs (164 atoms): 2,254 to 5,695 s each on 4 vCPUs (AMD EPYC, Intel Xeon).", "r²SCAN relaxation, 128 runs (164 atoms): 129 to 1,368 s each on 16 vCPUs (AMD EPYC, Intel Xeon).", "HSE06 single point, 4 runs (164 atoms): 398 to 776 s each on 16 vCPUs (AMD EPYC)."]}